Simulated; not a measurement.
{"formula": "Nb2Ru5GaB2", "space_group": "P4/mbm", "property": "barrier to an atom's migration", "of": {"atom": "B", "mechanism": "vacancy", "path": "the easiest that leads in all three directions"}, "method": {"name": "r²SCAN in a supercell, on paths from nudged elastic bands in the learned potential PET-MAD", "program": "The DFT code, with UPET 0.3.1 and ASE 3.30 for the paths", "known_error": ""}, "notes": ["The barrier is the least energy, above the lowest form of one isolated vacancy, at which the hops that were found join into one network in three directions. The energy to make the vacancy, its binding to other defects, and zero-point motion are left out.", "The supercell has 60 atoms and repeats every 9.0 Å, with the crystal's lattice held. The vacancy is neutral, since the crystal is a metal.", "The potential's own figures and the size corrections come from structures that the learned potential PET-MAD relaxed and DFT didn't. The potential was trained on r²SCAN.", "Each energy has its own size correction, for the strain between the defect and its periodic copies, which the potential finds in a cell of 240 atoms.", "The search follows a limited number of forms and hops, and can miss a lower path.", "Fixed settings of the search for hops, unless a run says otherwise: BFGS relaxes the defect's forms to 0.015 eV/Å or for 150 steps, whichever comes first. Each hop is first relaxed halfway along, in up to 5 of the roomiest ways past the atoms in between. Only hops that may bear on a barrier, and a few more, get a band, by one of those ways. Another way gets one only if its middle lies below that band's top, so a lower way can be missed. A band starts with 5 to 9 images between its ends, and has springs of 1 eV/Å² and the improved tangent. FIRE moves it to 0.3 eV/Å or for 25 steps, and then, with its top image climbing and looser limits for the others, to 0.04 eV/Å or for 80 steps. A band that passes a resting place is split there. A top image that hasn't settled is then moved on its own, by BFGS. A hop is given up if its ends relax to other places, if over 0.12 eV/Å is left on its top image, or if an atom jumps over 2.2 Å between images. In a larger cell BFGS relaxes each form and saddle to 0.01 eV/Å or for 110 steps, with a saddle kept from moving along its unstable mode, or along its band if none is found. It counts as lost there if its fastest atom's distance to one of its 4 nearest neighbours changes by over 0.3 Å. Any band still running 120 minutes into the search is stopped, and so is any relaxation at 180 minutes.", "Fixed settings of the denser bands in PET-MAD: up to 12 hops that still have no saddle, and may decide the easiest path or the barrier that was asked for, get such bands from two starts, and keep the lower. Those have 7 to 35 images between their ends, whatever number the run has set, and springs of 5 eV/Å². FIRE moves them whole for up to 250 steps, and only then do their top images climb, by BFGS. They are given up 220 minutes into the search, and in this potential the search's other two limits on time are 180 minutes longer than usual.", "Fixed settings of DFT's correction of a hop: it takes up to 10 quasi-Newton steps, which start from the potential's force constants and move no atom over 0.2 Å. They end once the next is predicted to change the energy by under 0.02 eV, or 0.06 after the last that is allowed, and that change is added. A saddle whose first forces reach 0.15 eV/Å (rms) is also tested by a step off it, if any step is left."], "caution": "Some of these results are doubtful; see the notes after them.", "structure": {"cell": {"a": 9.249, "c": 2.984}, "sites": [["Nb", "4g", 0.1762, 0.6762, 0], ["Ru", "2c", 0, 0.5, 0.5], ["Ru", "8j", 0.0695, 0.2153, 0.5], ["Ga", "2a", 0, 0, 0], ["B", "4g", 0.375, 0.875, 0]], "relaxed_in": "r²SCAN", "starting_structure": "a calculated one from the Alexandria database"}, "values": {"barrier_in_all_three_directions_eV": 4.28, "hops_calculated_in_DFT": [{"between": "two B sites", "length_Å": 2.98, "direction": "along c", "saddle_above_the_lowest_form_eV": 3.59}, {"between": "two B sites", "length_Å": 5.17, "direction": "along ⟨210⟩", "saddle_above_the_lowest_form_eV": 4.28}, {"between": "two B sites", "length_Å": 5.97, "saddle_above_the_lowest_form_eV": 4.3}], "neighbours_of_the_moving_atom": {"at_the_limiting_saddle": "2 Ru at 1.84 to 2.06 Å and 1 Nb at 2.08 Å", "nearest_other_atom_there": "Ru at 2.43 Å", "nearest_Ru_there_had_they_not_moved": "1.36 to 2.18 Å", "nearest_Ru_when_it_is_on_its_lattice_site": "6 at 2.16 to 2.21 Å"}, "size_correction_in_the_barrier_eV": -0.15, "by_the_learned_potential_alone": {"barrier_in_all_three_directions_eV": 4.53, "energies_along_the_limiting_hop_without_size_correction_eV": [0.0, 1.13, 3.34, 4.0, 3.69, 3.36, 4.06, 4.68, 3.74, 1.17, 0.01], "limiting_hop_bows_by_Å": 0.9}}, "ground_state": {"method": "r²SCAN", "program": "dft", "energy_above_hull_meV_per_atom": 0, "magnetic_order": "none"}, "notes_on_the_results": {"notes": ["In the potential, and before any correction for the cell's size, the limiting hop has a resting place on the way, 1.32 eV below the saddle.", "On the potential's vacancy and saddle, r²SCAN found forces of 0.19 eV/Å (rms). Relaxing them in r²SCAN moved atoms by up to 0.23 Å. That took 1 step for the vacancy and 3 steps for the saddle.", "Of 5 candidate hops, the potential has a finished band for each. With no correction for the cell's size, it has the limiting hop's top at 4.68 eV. The lowest hops that this calculation left to the potential are one of 3.27 Å along ⟨110⟩, with its top at 4.42 eV; one of 4.43 Å, at 5.19 eV by a path that bows 2.2 Å.", "The easiest path, which crosses the crystal along c, takes 3.59 eV, by a calculation that rests partly on structures which only the potential relaxed.", "The potential's own barrier is rough, as any over 3 eV is, since a potential learns few cells that are so squeezed.", "In the supercell the potential has 3.90 eV for the saddle that limits its own easiest path, and on the same structures, with no atom moved, a second potential, PET-OMat, has 3.76 eV."]}, "run_times": {"this_property": ["The learned potential PET-MAD, relaxations and nudged elastic bands for a vacancy's hops, then single points of the smaller cell in PET-OMat (59 atoms, at least 5 paths, minima and saddles relaxed again with 239 atoms): 30 min on 16 vCPUs (AMD EPYC).", "The learned potential PET-MAD, finite-difference Hessian to precondition DFT's steps, 4 runs (59 atoms): 40 to 66 s each on 4 vCPUs, summing to 3.4 min.", "r²SCAN single point, 16 runs (59 atoms, 5×5×5 k-mesh): 62 s to 4.5 min each on 16 vCPUs, summing to 41 min.", "Together these used 19 vCPU-hours."]}}